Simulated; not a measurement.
{"step": "SiHI3* → SiHI2* + I*", "face": "Mo(321)", "about": "Part of a network of reactions for the thermal atomic layer deposition of Mo on itself. The slab was cut from the crystal at rev-vdW-DF2's lattice (a = 3.149 Å), and is 8.2 Å thick, with its lowest 45% of atoms held. It has narrow (110) terraces, between close-packed steps. In rev-vdW-DF2's tests of this slab with Cl, CO and an adatom, a finer k-mesh than the energies' moved an energy of adsorption by up to 0.02 eV (0.9%), a wider cell (where the site was the same) by 0.010 eV (0.5%), and more held layers by 0.007 eV (0.4%), where the percentages are of those energies' mean size.", "method": "Plane-wave PAW DFT in our DFT code. rev-vdW-DF2 made the structures and vibrations, from starts that learned potentials proposed, and r²SCAN+rVV10, optB88-vdW and RPBE are single points on those structures. optB88-vdW is close kin to rev-vdW-DF2, so their agreement shows little, and RPBE has no dispersion, so it binds large fragments too weakly. A star marks what is adsorbed. Each fragment is alone in its cell on a clean face, where a film that grows is crowded and rough. Energies are electronic, with no zero-point energy unless they say so. The slab is Mo66, with its lowest 30 atoms held, in a cell of 1.11 nm² by 27.5 Å, with a dipole correction. Its k-mesh is 2×2 shifted for structures and 3×3 for energies, which are extrapolated from a Gaussian smearing of 0.2 eV. Each energy had a search for lower electronic states. rev-vdW-DF2's also tested for a magnet, and the other methods have spin only where it found one. Wavenumbers are with the slab held still, so by the reduced mass the stretch of a bond to one of its atoms is too low, by up to about half where that atom is much the lighter. Reactants and products are each at their lowest found, and apart, from runs that aren't among those timed here. For a metal complex that any cycle doses, a whole silane, H2, O2, O3 and N2O, that is only among the forms in which it lands from the gas. Free molecules and solids were relaxed in rev-vdW-DF2 too, in cells and meshes of their own, and each method has one cutoff for them and the slab. Atoms count as bonded within 1.22 times the sum of their covalent radii plus 0.1 Å, and hollows of different stacking aren't told apart.", "search": "The learned potential PET-MAD began 18 scans and 40 guesses with the bonds half made, and refined the lowest, which it also tried at 24 other places. Another learned potential climbed from 32 copies of the lowest tops. DFT tried 2 of the lowest paths, and a lower one may exist. Moves between sites and conformers are taken to be faster than the step. One calculator jumped between all these structures, which is the likely cause of any warning on its trajectory's energy.", "known_errors": ["Against 15 barriers of small molecules on Ru, Rh, Ir and NiAl, derived from measurements (three are those of functionals that match molecular beams, one of them RPBE), the mean absolute error was 0.41 eV (46% of the mean size) in rev-vdW-DF2, 0.50 (55%) in r²SCAN+rVV10, 0.35 (39%) in optB88-vdW and 0.16 (18%) in RPBE. On average rev-vdW-DF2 put the 7 from the gas 0.56 eV (77%) too low, the 5 splittings on the surface 0.29 eV (31%) too low and the 3 recombinations 0.28 eV (22%) too high. In rev-vdW-DF2, 29 differences between them of over 0.2 eV (0.87 on average) were 58% off, and 86% had the right sign. So rev-vdW-DF2 missed our pass mark (0.2 eV and 25%, with differences under 50% off and 85% right in sign). RPBE met it. Trends between faces are barely tested. No measured case had a halogen, a precursor or a large ligand, or was on Mo or a silicide.", "A random 162 steps were searched again on PET-MAD alone, about three times as hard and from another seed. In rev-vdW-DF2 its top was over 0.1 eV lower (about 14% of a typical barrier) in 24, and that much higher in 11. Only 10 of the lower ones were converged saddles that lead to the products, and those were at most 0.5 eV lower.", "As a test of the program alone, VASP made r²SCAN+rVV10 single points on the same structures for 1099 steps of smaller fragments without spin. Its barriers differed from our DFT code's by a mean 0.004 eV (0.6% of their mean size), and by at most 0.03."], "outcome": "On the lowest proposed path DFT found no saddle, and its start relaxed straight to the products. The top is no stationary point: DFT relaxed it with its reacting coordinates held where PET-MAD's path was highest, and with springs on any other bond within the adsorbate that was about to part.", "in_rev-vdW-DF2": {"apart": {"I*": "I to 3 Mo"}, "along_the_path": {"top": {"eV_against_the_top_on_the_structures_mesh": 0.0, "parting_Si2–I5_Å": 3.02, "bonded": "I to 2 Mo; Si to 3 Mo; I to 3 Mo (×2)"}, "after": {"eV_against_the_top_on_the_structures_mesh": -1.6, "parting_Si2–I5_Å": 3.85, "bonded": "I to 5 Mo; Si to 4 Mo; I to 2 Mo; I to 4 Mo"}}, "at_the_top": {"bonds_to_the_slab_Å": {"I1–Mo(s)": [2.8, 2.86], "Si2–Mo(s)": [2.46, 2.54, 2.67], "I4–Mo(s)": [2.84, 2.9, 2.96], "I5–Mo(s)": [2.77, 2.96, 3.08]}, "own_bonds_Å": {"I1–Si2": 2.73, "Si2–H3": 1.5, "Si2–I4": 3.02, "Si2–I5": 3.02}, "bader_charge_e": -1.12, "bader_charges_e": {"I1": -0.39, "Si2": 0.66, "H3": -0.63, "I4": -0.39, "I5": -0.37}, "work_function_eV": {"clean": 4.45, "with_it": 4.17}, "d_band_centre_of_the_bonded_atoms_when_clean_eV": -0.19, "largest_move_of_a_slab_atom_Å": 0.15, "wavenumbers_cm-1": "26 36 48 60 63 79 109 116 119 172 226 309 557 687 2102", "structure_Å": "I1 0.00 0.00 2.50; Si2 -2.51 -0.20 1.46; H3 -2.99 -0.53 2.84; I4 -4.99 1.49 1.79; I5 -2.06 -3.19 1.40; Mo(s) -0.90 1.01 0.05; Mo(s) 1.06 -0.97 0.03; Mo(s) -3.97 0.39 -0.70; Mo(s) -1.99 -1.41 -0.72; Mo(s) -5.97 2.34 -0.75; Mo(s) -2.99 2.79 0.04; Mo(s) -2.95 -3.88 -1.47; Mo(s) 0.02 -3.33 -0.69"}}, "notes": ["SiHI3* has no energy, as it relaxed to SiH* + 3 I*.", "SiHI2* has no energy, as it relaxed to SiH* + 2 I*.", "Past the top further bonds part, to give SiH* + 3 I*, so the path doesn't end at the equation's products, and any backward rate follows only from detailed balance."], "doubts": ["Some of these results are doubtful; see the notes after them."], "notes_on_the_results": {"doubts": ["On PET-MAD the molecule broke as it landed in 94 of 112 tries, so it probably also has a faster way to split than this one."]}, "run_times": ["a search for a fragment's poses with the learned potential PET-MAD (71 atoms): 551 s on 16 vCPUs (Intel Xeon).", "a search for a step's saddles with the learned potential PET-MAD (71 atoms): 1,817 s on 16 vCPUs (AMD EPYC).", "rev-vdW-DF2 search for a saddle and its ends in our DFT code, with the learned potential PET-MAD choosing the steps, 2 runs (71 atoms): 2,905 to 5,136 s each on 16 vCPUs (AMD EPYC, Intel Xeon).", "rev-vdW-DF2 relaxation of a slab in our DFT code (66 atoms): 29 s on 16 vCPUs (AMD EPYC).", "rev-vdW-DF2 single point on a slab in our DFT code, with a search for lower electronic states, 3 runs (66 to 71 atoms): 27 to 988 s each on 16 vCPUs (AMD EPYC, Intel Xeon).", "r²SCAN+rVV10 single point on a slab in our DFT code, with a search for lower electronic states, 2 runs (66 to 71 atoms): 185 to 554 s each on 16 vCPUs (AMD EPYC, Intel Xeon).", "optB88-vdW single point on a slab in our DFT code, with a search for lower electronic states, 2 runs (66 to 71 atoms): 40 to 59 s each on 16 vCPUs (AMD EPYC).", "RPBE single point on a slab in our DFT code, with a search for lower electronic states, 2 runs (66 to 71 atoms): 35 to 170 s each on 16 vCPUs (AMD EPYC, Intel Xeon).", "searches for saddles and their ends with a learned potential, and not DFT (71 atoms): 91 s on one shared H100.", "rev-vdW-DF2 relaxation of a held top in our DFT code, with the learned potential PET-MAD choosing the steps, 2 runs (71 atoms): 121 to 144 s each on 16 vCPUs (Intel Xeon).", "rev-vdW-DF2 force constants of an adsorbate by finite differences in our DFT code (71 atoms): 886 s on 16 vCPUs (Intel Xeon)."]}